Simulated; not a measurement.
{"formula": "Li2CeSc2Se6", "space_group": "C2/m", "property": "electric field gradients and quadrupole couplings", "method": {"name": "r²SCAN", "program": "dft", "known_error": "In our tests on 74 crystals, 83 quadrupole couplings of various elements lay typically 10% from the measured ones, and within 25% four times in five, though small ones can be far off."}, "notes": ["The gradients are for atoms at rest. Vzz is the tensor's principal value of largest size. A coupling is the size of eQVzz/h, for the isotope's tabulated quadrupole moment Q (Stone, IAEA, INDC(NDS)-0833, 2021). A site's number counts its element's sites in the structure's order.", "Spin–orbit coupling is left out, which can move the gradients at and beside Ce. In our tests it moved some heavy elements' by next to nothing, and Bi's in Bi₂Se₃ by over half.", "The remaining notes are on the crystal's structure and ground state.", "r²SCAN leaves the 4f electron of trivalent Ce at the Fermi level, which can make an insulator a metal. A partly filled 4f shell has several states in r²SCAN, and a calculation can end in one that is up to 0.1 eV per atom above the lowest."], "caution": "The crystal's structure or ground state is in some doubt; see the notes after the results.", "values": {"sites": {"Li": {"Vzz_1e21_V_per_m2": 0.014, "asymmetry": 0.12, "isotope": "7Li", "quadrupole_coupling_size_MHz": 0.014, "highest_NQR_line_MHz": 0.007}, "Ce": {"Vzz_1e21_V_per_m2": 5.25, "asymmetry": 0.47}, "Sc": {"Vzz_1e21_V_per_m2": 0.62, "asymmetry": 0.01, "Vzz_axis": "towards a neighbouring Se", "isotope": "45Sc", "quadrupole_coupling_size_MHz": 3.31, "highest_NQR_line_MHz": 0.71}, "Se1": {"Vzz_1e21_V_per_m2": -3.93, "asymmetry": 0.4}, "Se2": {"Vzz_1e21_V_per_m2": 2.94, "asymmetry": 0.39}}}, "structure": {"cell": {"a": 6.831, "b": 11.916, "c": 6.818, "beta": 109.6}, "sites": [["Li", "4g", 0, 0.1672, 0], ["Ce", "2c", 0, 0, 0.5], ["Sc", "4h", 0, 0.3338, 0.5], ["Se", "4i", 0.2636, 0, 0.2578], ["Se", "8j", 0.2497, 0.3253, 0.2589]], "relaxed_in": "r²SCAN", "starting_structure": "a calculated one from the Alexandria database"}, "ground_state": {"method": "r²SCAN", "program": "dft", "energy_above_hull_meV_per_atom": 54, "magnetic_order": "none"}, "notes_on_the_results": {"notes": ["The remaining notes are on the crystal's structure and ground state.", "At its size, the gap in r²SCAN is typically 20 to 40% too narrow, by our tests, and can be under half the real one.", "Its Ce comes out tetravalent, with no moment, which is doubtful in a compound without N, O, F or Cl: in our tests Ce was trivalent in all 30 such compounds that had a gap and a measured structure, though most of their formulas ask for that. So the real crystal, if it exists, may have moments on Ce, and then a narrower gap or none, whatever the method's usual error."]}, "run_times": {"this_property": ["r²SCAN single point with electric field gradients (11 atoms, 180 k-points): 78 s on 4 vCPUs (Intel Xeon)."]}}